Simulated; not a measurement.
{"formula": "ZnSc2S4", "space_group": "Fd-3m", "property": "the band gap in LAK, TASK, mTASK or HLE17, semilocal stand-ins for a hybrid", "method": {"name": "a meta-GGA made for gaps, starting from the crystal as relaxed in r²SCAN", "program": "VASP 6.6.1", "settings": {"functional": "HLE17"}, "run_in": "HLE17", "in_general": "Each meta-GGA is self-consistent on the ground state's structure and magnetic order, without spin–orbit coupling. Against measured gaps, our mean signed errors for s–p semiconductors and for insulators over 4.5 eV were: TASK +0.1 and −0.5 eV, mTASK +0.4 and +0.5, LAK −0.2 and −2.4, HLE17 −0.3 and −1.7, and r²SCAN −0.6 and −2.5. All were low for oxides with empty d shells, and TASK averaged −0.7 in oxides and fluorides. VASP gives the levels, and our own scripts find the band edges. Any check in GPAW calls Libxc through a wrapper of our own for LAK and HLE17, and makes some of its PAW files afresh.", "caveats": ["HLE17's authors scaled its exchange and correlation empirically, partly to match semiconductors' measured band gaps, and this crystal may have been among those used."]}, "values": {"band_gap_in_HLE17_in_eV": 1.23, "excess_of_the_least_direct_gap_over_the_band_gap_in_HLE17_in_eV": 0}, "structure": {"origin_choice": 2, "cell": {"a": 10.491}, "sites": [["Zn", "8a", 0.125, 0.125, 0.125], ["Sc", "16d", 0.5, 0.5, 0.5], ["S", "32e", 0.2545, 0.2545, 0.2545]], "relaxed_in": "r²SCAN", "starting_structure": "a calculated one from the Materials Project"}, "notes_on_the_results": {"notes": ["Band gap in HLE17, by VASP, on the structure that r²SCAN gave: 1.23 eV, direct, at Γ.", "Band gap in r²SCAN itself, by our DFT code in the ground state: 0.93 eV, direct, at Γ."]}, "run_times": {"this_calculation": ["VASP, HLE17 ground state and band-edge search (14 atoms, 4×4×4 k-mesh): 7.2 min on 16 vCPUs (Intel Xeon)."]}}